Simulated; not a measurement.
{"formula": "HfCoGe", "space_group": "Pnma", "property": "electric field gradients and quadrupole couplings", "method": {"name": "r²SCAN", "program": "dft", "known_error": "In our tests on 74 crystals, none a known magnet or with a U, 83 quadrupole couplings lay typically 10% from the measured ones, but small ones can be far off, and in four salts with nearly degenerate d orbitals Fe's Mössbauer splittings were mostly 1.6 to 3 times too large."}, "notes": ["The gradients are for atoms at rest. Vzz is the tensor's principal value of largest size. A coupling is the size of eQVzz/h, for the isotope's tabulated quadrupole moment Q (Stone, IAEA, INDC(NDS)-0833, 2021).", "Spin–orbit coupling is left out, which can move the gradients at and beside Hf. In our tests it moved some heavy elements' by next to nothing, and Bi's in Bi₂Se₃ by over half.", "The gradients are those of the magnetic state, whose order, uneven filling of the orbitals or slight distortion can give a site a gradient or an asymmetry that the structure's symmetry forbids. Where it makes a site's atoms differ, the largest is given. An NQR line leaves out the hyperfine field of that order, which would split it.", "The remaining notes are on the crystal's structure and ground state.", "r²SCAN can give a metal moments that are too large, or that the real one lacks, and can choose the wrong order."], "caution": "Some of these results are doubtful; see the notes after them.", "structure": {"cell": {"a": 6.437, "b": 3.98, "c": 7.08}, "sites": [["Hf", "4c", 0.0019, 0.25, 0.2016], ["Co", "4c", 0.1523, 0.25, 0.5645], ["Ge", "4c", 0.2766, 0.25, 0.8935]], "relaxed_in": "r²SCAN", "starting_structure": "a calculated one from the Materials Project"}, "values": {"sites": {"Hf": {"Vzz_1e21_V_per_m2": -9.8, "asymmetry": 0.4, "isotope": "177Hf", "quadrupole_coupling_size_MHz": 798, "highest_NQR_line_MHz": 168}, "Co": {"Vzz_1e21_V_per_m2": -3.82, "asymmetry": 0.97, "isotope": "59Co", "quadrupole_coupling_size_MHz": 38.8, "highest_NQR_line_MHz": 7.47}, "Ge": {"Vzz_1e21_V_per_m2": -3.64, "asymmetry": 0.82, "isotope": "73Ge", "quadrupole_coupling_size_MHz": 17.2, "highest_NQR_line_MHz": 2.71}}}, "ground_state": {"method": "r²SCAN", "program": "dft", "energy_above_hull_meV_per_atom": 0, "magnetic_order": "ferromagnetic"}, "notes_on_the_results": {"notes": ["By Löwdin's projections, Co's d orbitals hold 7.92 electrons, and dxy + dx²−y² − (dxz + dyz)/2 − dz² is −0.06, with z along the axis of Vzz. These counts move charge from anions to cations, so they compare only between sites with like neighbours, and to about 0.03 electron. A positive imbalance makes Vzz more positive, but uneven p orbitals, which aren't counted, often outweigh it.", "At Hf and Ge, a coarser mesh of k-points may change the gradient by up to a quarter, or by 0.04 × 10²¹ V/m² where it is small.", "Where the asymmetry is near 1, Vzz's sign and axis say little.", "The remaining notes are on the crystal's structure and ground state.", "Learned potentials relaxed some other structures of this formula and put them higher, and DFT didn't calculate them, so one may still be lower."]}, "run_times": {"this_property": ["r²SCAN single point with electric field gradients, 2 runs (12 atoms, spin-polarised): 63 s (540 k-points) and 95 s (960 k-points) on 16 vCPUs (AMD EPYC).", "r²SCAN single point (12 atoms, 540 k-points, spin-polarised): 64 s on 16 vCPUs (AMD EPYC).", "Together these used 59 vCPU-minutes."]}}